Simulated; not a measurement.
{"formula": "NaLi2PdF8", "space_group": "P2/m", "property": "electric field gradients and quadrupole couplings", "method": {"name": "r²SCAN", "program": "dft", "known_error": "In our tests on 74 crystals, none a known magnet or with a U, 83 quadrupole couplings lay typically 10% from the measured ones, but small ones can be far off, and in four salts with nearly degenerate d orbitals Fe's Mössbauer splittings were mostly 1.6 to 3 times too large."}, "notes": ["The gradients are for atoms at rest. Vzz is the tensor's principal value of largest size. A coupling is the size of eQVzz/h, for the isotope's tabulated quadrupole moment Q (Stone, IAEA, INDC(NDS)-0833, 2021). A site's number counts its element's sites in the structure's order.", "The gradients are those of the magnetic state, whose order, uneven filling of the orbitals or slight distortion can give a site a gradient or an asymmetry that the structure's symmetry forbids. Where it makes a site's atoms differ, the largest is given. An NQR line leaves out the hyperfine field of that order, which would split it.", "The remaining notes are on the crystal's structure and ground state.", "Where the moments lie on non-metals, the gap in r²SCAN can be far narrower than a hybrid functional's.", "r²SCAN can choose the wrong magnetic order, or give one to a crystal that really has none."], "caution": "Some of these results are doubtful; see the notes after them.", "structure": {"cell": {"a": 4.561, "b": 6.55, "c": 4.68, "beta": 90.46}, "sites": [["Na", "1a", 0, 0, 0], ["Li", "2l", 0.5, 0.2707, 0.5], ["Pd", "1b", 0, 0.5, 0], ["F", "2m", 0.3239, 0, 0.3841], ["F", "2n", 0.2739, 0.5, 0.3129], ["F", "4o", 0.2158, 0.2839, 0.8223]], "relaxed_in": "r²SCAN", "starting_structure": "a calculated one from the Alexandria database"}, "values": {"sites": {"Na": {"Vzz_1e21_V_per_m2": -1.18, "asymmetry": 0.32, "Vzz_axis": "along b", "isotope": "23Na", "quadrupole_coupling_size_MHz": 2.97, "highest_NQR_line_MHz": 1.51}, "Li": {"Vzz_1e21_V_per_m2": 0.042, "asymmetry": 0.5, "isotope": "7Li", "quadrupole_coupling_size_MHz": 0.04, "highest_NQR_line_MHz": 0.021}, "Pd": {"Vzz_1e21_V_per_m2": null}, "F1": {"Vzz_1e21_V_per_m2": 26.0, "asymmetry": 0.15}, "F2": {"Vzz_1e21_V_per_m2": 21.8, "asymmetry": 0.19}, "F3": {"Vzz_1e21_V_per_m2": 21.8, "asymmetry": 0.13}}}, "ground_state": {"method": "r²SCAN", "program": "dft", "energy_above_hull_meV_per_atom": 43, "magnetic_order": "ferromagnetic", "kind_of_order_is_decided_in_this_method": false}, "notes_on_the_results": {"notes": ["In 10²¹ V/m², Vzz comes out as −1.09 (asymmetry 0.95) at Pd. That isn't given as a value, since it's what is left of large parts that cancel, on which our codes have disagreed.", "Where the asymmetry is near 1, Vzz's sign and axis say little.", "The remaining notes are on the crystal's structure and ground state.", "The magnetic order is undecided, since the lowest states are too close to rank with confidence."]}, "run_times": {"this_property": ["r²SCAN single point with electric field gradients (12 atoms, 256 k-points, spin-polarised): 18 s on 16 vCPUs (Intel Xeon)."]}}